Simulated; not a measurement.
{"formula": "CaY2Pd2", "space_group": "P4/mbm", "property": "relaxed structure and formation energy", "method": {"name": "r²SCAN", "program": "dft", "known_error": "On alloys and other crystals with few anions or none in our tests, it missed measured formation enthalpies by 0.05 eV per atom and volumes by 1.5% on average. Its competing phases and elements may have used any of our builds. Put on one zero, their energies agreed within 0.13 meV per atom in nine of ten, but about one magnetic run in fifty ended in another state."}, "notes": ["A learned potential took the relaxation's first steps, and DFT finished it. No distortion of lower symmetry was looked for, except any that an order of spins or orbitals brings, so the crystal may be unstable against one.", "The hull is built from a list of measured and predicted phases of these elements, in the same method. Most of those were relaxed by a learned potential and then loosely by DFT, which in a few left the potential's cell as it was.", "In our tests the cohesive energies of 22 transition metals missed by 0.4 eV per atom on average, and a compound carries its elements' errors in proportion.", "The states at the Fermi level are averaged over about 0.1 eV.", "The formation energy is relative to fcc Ca, hcp Y (ferromagnetic in r²SCAN, unlike the real metal; the moments lower that metal by about 40 meV per Y atom) and fcc Pd (ferromagnetic in r²SCAN, unlike the real metal; the moments lower that metal by about 10 meV per Pd atom).", "Our list of phases has no other structure of this formula, so none was compared."], "values": {"formation_energy_eV_per_atom": -0.69, "energy_above_hull_meV_per_atom": 47, "cohesive_energy_eV_per_atom": 4.39, "band_gap_eV": 0.0, "states_at_fermi_level_per_eV_per_atom": 0.88, "unenhanced_sommerfeld_coefficient_mJ_per_K2_per_mol_of_atoms": 2.07, "density_g_per_cm3": 5.87, "volume_Å3_per_atom": 24.37, "magnetic_order": "none", "dimensions_of_bonding": 3, "is_polar": false, "nearest_neighbours_Å": {"Pd–Pd": 2.95, "Y–Pd": 3.02, "Ca–Pd": 3.09}, "neighbours": {"Ca": "4 Pd at 3.09 Å, 8 Y at 3.56 Å and 2 Ca at 3.91 Å", "Y": "6 Pd (4 at 3.02 and 2 at 3.05 Å), 1 Y at 3.54 Å and 4 Ca at 3.56 Å", "Pd": "1 Pd at 2.95 Å, 6 Y (4 at 3.02 and 2 at 3.05 Å) and 2 Ca at 3.09 Å"}, "lowest_mixture_of_other_formulas": [{"formula": "YPd", "space_group": "Cmcm", "share_of_atoms": 0.8, "formation_energy_eV_per_atom": -0.921, "structure_is_from": "the Materials Project"}, {"formula": "Ca", "share_of_atoms": 0.2}], "energy_above_that_mixture_meV_per_atom": 47}, "structure": {"cell": {"a": 7.897, "c": 3.907}, "sites": [["Ca", "2a", 0, 0, 0], ["Y", "4h", 0.1585, 0.6585, 0.5], ["Pd", "4g", 0.3678, 0.8678, 0]], "relaxed_in": "r²SCAN", "before_relaxation": {"source": "a calculated one from the Open Quantum Materials Database", "space_group": "P4/mbm", "cell": {"a": 7.959, "c": 3.862}, "sites": [["Ca", "2a", 0, 0, 0], ["Y", "4h", 0.1587, 0.6587, 0.5], ["Pd", "4g", 0.3671, 0.8671, 0]]}}, "notes_on_the_results": {"notes": ["The relaxed crystal is itself among the listed phases, one from OQMD.", "No lower state came from starting with parallel or opposed spins."]}, "run_times": {"relaxation_and_ground_state": ["The learned potential PET-MAD, first guess at the structure, which DFT may not use (10 atoms): 15 s on 4 vCPUs (Intel Xeon).", "r²SCAN single point, 14 runs (10 atoms): from 10 s (192 k-points, light settings) to 47 s (160 k-points, spin-polarised, light settings) on 4 vCPUs (AMD EPYC), summing to 5.7 min.", "r²SCAN single point, 3 runs (20 atoms, 96 k-points, spin-polarised, light settings): 15 to 28 s each on 16 vCPUs (AMD EPYC), summing to 62 s.", "r²SCAN relaxation (10 atoms, 160 k-points, 5 steps): 10 s on 16 vCPUs (AMD EPYC).", "r²SCAN single point with band energies (10 atoms, 180 k-points, bands at 118 k-points): 12 s on 16 vCPUs (AMD EPYC).", "Together these used 46 vCPU-minutes."]}}